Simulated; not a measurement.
{"formula": "ZnSnO3", "space_group": "R3c", "property": "surface energy and band edges", "of": {"face": "(0 1 -1 2)", "terminations": ["O, with Zn at 0.26 Å beneath it as cut", "O, with Sn at 0.40 Å beneath it as cut"]}, "method": {"name": "r²SCAN on a slab", "program": "our DFT code"}, "notes": ["The cut breaks 6.8 Sn–O (2.04 Å) and 6.8 Zn–O (1.99 Å) bonds per nm², for the two new faces together.", "The slab's two sides differ, so its energy and stress are their means, and any pair of numbers is in the order of the terminations.", "The slab is bare and stoichiometric. A learned potential (PET-OMat) chose its cut.", "The values leave out spin–orbit coupling.", "The remaining notes are on the crystal's structure and ground state.", "The gap of an oxide of Zn, Cd, In or tetravalent Sn in r²SCAN is often half the real one."], "caution": "Some of these results are doubtful; see the notes after them.", "values": {"mean_surface_energy_J_per_m2": null, "ionisation_energy_eV": null, "electron_affinity_eV": null}, "structure": {"cell": {"a": 5.27, "c": 14.021}, "sites": [["Zn", "6a", 0, 0, 0], ["Sn", "6a", 0, 0, 0.2179], ["O", "18b", 0.0358, 0.3569, 0.2876]], "relaxed_in": "r²SCAN", "starting_structure": "a calculated one from the Materials Project", "slab": {"atoms": 50, "thickness_A": 19.1, "surface_cell": {"a": 5.27, "b": 5.58, "gamma": 90.0}}}, "ground_state": {"method": "r²SCAN", "program": "our DFT code", "energy_above_hull_meV_per_atom": 32, "magnetic_order": "none"}, "notes_on_the_results": {"notes": ["As cut, the slab has an electric field inside, from a polar cut or from charge that passes between its sides, and it wasn't relaxed. Another termination of this face needn't have one. Such a field tilts a slab's levels, and makes its energy depend on its thickness. So its figures are unreliable, and none is given as a value.", "The remaining notes are on the crystal's structure and ground state.", "Only estimates put some other structures of this formula higher, so one may still be lower. They rest partly on a stored DFT result in VASP's r²SCAN+rVV10, shifted by a fit to the scale of our DFT code's r²SCAN, and partly on a structure that a learned potential relaxed, and DFT didn't."], "on_the_method": {"known_error": "None applies, since it gives no value."}}, "run_times": {"this_property": ["The learned potential PET-OMat, first guess at the structure, which DFT may not use (10 atoms): 9 s on 4 vCPUs (AMD EPYC).", "The learned potential PET-OMat, screening and relaxations of candidate slabs, 4 runs (at most 128 atoms): from 68 s (1 face) to 5.6 min (13 faces) on 16 vCPUs, summing to 10 min.", "Our DFT code, r²SCAN relaxation in a fixed cell (40 atoms, 9 k-points, cell with vacuum, 6 steps): 3.6 min on 4 vCPUs (AMD EPYC 9R45).", "Our DFT code, r²SCAN relaxation in a fixed cell, 4 runs (cell with vacuum): from 4.2 min (60 atoms, 9 k-points, 7 steps) to 96 min (100 atoms, 28 k-points, 10 steps) on 16 vCPUs, summing to 1.9 h.", "Our DFT code, r²SCAN single point (40 atoms, 12 k-points, cell with vacuum): 4 s on one H100 GPU.", "Our DFT code, r²SCAN single point, 7 runs: from 6 s (10 atoms, 112 k-points) to 2.0 min (10 atoms, 1,870 k-points) on 4 vCPUs, summing to 4.1 min.", "Our DFT code, r²SCAN single point, 15 runs: from 16 s (50 atoms, 16 k-points, cell with vacuum) to 50 min (100 atoms, 66 k-points, cell with vacuum) on 16 vCPUs, summing to 1.9 h.", "Our DFT code, r²SCAN single point with band energies (60 atoms, 12 k-points, bands at 29 k-points, cell with vacuum): 3.0 min on 16 vCPUs (AMD EPYC).", "Our DFT code, r²SCAN single point with band energies, 2 runs (10 atoms, bands at 1 k-point): 3 s (4×4×4 k-mesh) and 7 s (108 k-points) on 4 vCPUs.", "Our DFT code, HSE06 single point, 3 runs: from 18 s (10 atoms, 108 k-points) to 2.0 h (60 atoms, 12 k-points, cell with vacuum) on 16 vCPUs, summing to 2.1 h.", "Together these used 98 vCPU-hours and 4 s of an H100.", "These runs were for 5 cuts of its faces together."]}}